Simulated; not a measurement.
{"formula": "MgMnV(PO4)2F2", "space_group": "P-1", "property": "orbital make-up of the electronic states", "method": {"name": "r²SCAN+U (U = 1.7 eV on Mn and 1 eV on V), with Löwdin's projections of the states", "program": "our DFT code", "known_error": "In our tests on eleven compounds of Cr to Ni, VASP's U, which acts on other orbitals than our DFT code's, gave the d states 1 to 9 points more of the valence edge, in one made the lowest empty state another band's, and moved the d states' centre up by up to 0.4 eV and the anion's p down by up to 0.6 in the five where those were compared, while another choice of orbitals often changes a share by 10 to 60% of itself."}, "notes": ["Our DFT code projects the states on free atoms' orbitals, made orthogonal by Löwdin's method, and our own script averages over energy, so counts and shares are approximate.", "A shell's centre is the mean energy of the middle 80% of its filled states, over all its element's atoms, and its marks are the means around their 10% and 90% points. Its count includes its share of the bonds, so a formally empty shell has one too.", "What a shell has below the lowest energy that is counted, as in the 2s bands of N, O and F, is left out, so its count can be short.", "Energies are from the valence-band top, and states are counted down to −12 eV. A shell may have gaps between its marks, so its centre is a mean and needn't be a level. Weight in a distant band can pull a mark far out, and the centre too.", "The U lowers the filled states of the shell that it acts on and raises the empty ones, so these figures depend on its size.", "The shares of the highest filled and the lowest empty state are means over any states that are degenerate with them. Those within 0.3 eV can differ, since a flatter band nearby can outweigh that state.", "The rest of the states lies in shells that aren't named, such as most elements' outer s, or in no orbital, as between the atoms. Most metals' empty p shells aren't projected on, so their neighbours' counts and shares take in part of that weight.", "The remaining notes are on the crystal's structure and ground state.", "In our tests on oxides, the gap in r²SCAN with a U missed measured ones by 0.5 eV on average, and was about as often too wide as too narrow.", "r²SCAN+U can choose the wrong magnetic order, or give one to a crystal that really has none."], "caution": "The crystal's structure or ground state is in some doubt; see the notes after the results.", "structure": {"cell": {"a": 5.205, "b": 5.374, "c": 7.269, "alpha": 69.09, "beta": 70.59, "gamma": 89.32}, "sites": [["Mg", "1a", 0, 0, 0], ["Mn", "1c", 0, 0.5, 0], ["V", "1f", 0.5, 0, 0.5], ["P", "2i", 0.389, 0.6331, 0.2519], ["O", "2i", 0.1764, 0.6901, 0.1443], ["O", "2i", 0.318, 0.2816, 0.9099], ["O", "2i", 0.3466, 0.3351, 0.3884], ["O", "2i", 0.346, 0.8175, 0.3823], ["F", "2i", 0.1693, 0.8909, 0.7505]], "relaxed_in": "r²SCAN+U (U = 1.7 eV on Mn and 1 eV on V)", "starting_structure": "a calculated one from the Materials Project"}, "values": {"filled_shells": {"Mn 3d": {"electrons_per_atom": 5.1, "centre_eV": -2.68, "lower_mark_eV": -5.9, "upper_mark_eV": -0.7}, "V 3d": {"electrons_per_atom": 2.8, "centre_eV": -4.32, "lower_mark_eV": -8.0, "upper_mark_eV": -1.1}, "P 3p": {"electrons_per_atom": 1.0, "centre_eV": -6.65, "lower_mark_eV": -7.9, "upper_mark_eV": -3.7}, "O 2p": {"electrons_per_atom": 5.1, "centre_eV": -4.43, "lower_mark_eV": -8.0, "upper_mark_eV": -2.0}, "F 2p": {"electrons_per_atom": 5.7, "centre_eV": -5.75, "lower_mark_eV": -7.1, "upper_mark_eV": -3.9}}, "shares_within_0.3_eV_of_the_valence_band_top_percent": {"Mn 3d": 52, "O 2p": 36, "V 3d": 6, "P 3p": 1, "the rest": 5}, "shares_within_0.3_eV_of_the_conduction_band_bottom_percent": {"V 3d": 73, "O 2p": 20, "F 2p": 2, "Mn 3d": 1, "P 3p": 1, "the rest": 3}, "shares_of_the_highest_filled_state_percent": {"Mn 3d": 54, "O 2p": 42, "the rest": 4}, "shares_of_the_lowest_empty_state_percent": {"V 3d": 75, "O 2p": 18, "F 2p": 3, "P 3p": 1, "the rest": 2}}, "ground_state": {"method": "r²SCAN+U", "program": "our DFT code", "energy_above_hull_meV_per_atom": 50, "magnetic_order": "antiferromagnetic"}, "notes_on_the_results": {"notes": ["The remaining notes are on the crystal's structure and ground state.", "The electrons with a U may settle in several states, and this is the lowest that a search found in this cell."]}, "run_times": {"this_property": ["Our DFT code, r²SCAN+U single point with density of states (30 atoms, 90 k-points, 648-point k-mesh for the density of states, spin-polarised): 2.5 min on 16 vCPUs (AMD EPYC)."]}}